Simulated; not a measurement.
{"formula": "Cs2KSnSb2", "space_group": "Ibam", "property": "relaxed structure and formation energy", "method": {"name": "r²SCAN+rVV10", "program": "dft"}, "notes": ["A learned potential took the relaxation's first steps, and DFT finished it. No distortion of lower symmetry was looked for, except any that an order of spins or orbitals brings, so the crystal may be unstable against one.", "The values with spin–orbit coupling rest on a further run, with no atom moved. All the others leave it out.", "The hull is built from a list of measured and predicted phases of these elements, in the same method. Most of those were relaxed by a learned potential and then loosely by DFT, which in a few left the potential's cell as it was.", "The states at the Fermi level are averaged over about 0.1 eV.", "Our list of phases has no other structure of this formula, so none was compared."], "values": {"formation_energy_eV_per_atom": -0.521, "energy_above_hull_meV_per_atom": 50, "cohesive_energy_eV_per_atom": 2.44, "band_gap_eV": 0.0, "states_at_fermi_level_per_eV_per_atom": 0.34, "unenhanced_sommerfeld_coefficient_mJ_per_K2_per_mol_of_atoms": 0.79, "density_g_per_cm3": 4.33, "volume_Å3_per_atom": 42.65, "magnetic_order": "none", "formation_energy_with_spin_orbit_eV_per_atom": -0.523, "band_gap_with_spin_orbit_eV": 0.0, "states_at_fermi_level_with_spin_orbit_per_eV_per_atom": 0.34, "dimensions_of_bonding": 3, "is_polar": false, "nearest_neighbours_Å": {"Sn–Sb": 3.01, "K–Sb": 3.47, "Cs–Sb": 3.85}, "neighbours": {"Cs": "6 Sb at 3.85 to 4.67 Å, 2 K at 3.98 Å, 2 Sn at 4.06 Å and 4 Cs (2 at 4.63 and 2 at 4.75 Å)", "K": "4 Sb at 3.47 Å, 2 K at 3.80 Å, 2 Sn at 3.95 Å and 4 Cs at 3.98 Å", "Sn": "4 Sb at 3.01 Å, 2 Sn at 3.80 Å, 2 K at 3.95 Å and 4 Cs at 4.06 Å", "Sb": "2 Sn at 3.01 Å (78° apart), 2 K at 3.47 Å and 5 Cs at 3.85 to 4.42 Å [1 more Cs at 4.67 Å]"}, "lowest_mixture_of_other_formulas": [{"formula": "Cs2SnSb", "space_group": "Pmc2_1", "share_of_atoms": 0.667, "formation_energy_eV_per_atom": -0.573, "structure_is_by_analogy": true}, {"formula": "KSb", "space_group": "P2_1/c", "share_of_atoms": 0.333, "formation_energy_eV_per_atom": -0.567, "structure_is_from": "the Materials Project"}], "energy_above_that_mixture_meV_per_atom": 50}, "structure": {"cell": {"a": 7.895, "b": 17.044, "c": 7.606}, "sites": [["Cs", "8j", 0.2595, 0.3274, 0], ["K", "4a", 0, 0, 0.25], ["Sn", "4b", 0.5, 0, 0.25], ["Sb", "8j", 0.2026, 0.5998, 0]], "relaxed_in": "r²SCAN+rVV10", "before_relaxation": {"source": "a calculated one from the Alexandria database", "space_group": "Ibam", "cell": {"a": 8.194, "b": 17.364, "c": 7.689}, "sites": [["Cs", "8j", 0.2404, 0.326, 0], ["K", "4a", 0, 0, 0.25], ["Sn", "4b", 0.5, 0, 0.25], ["Sb", "8j", 0.2024, 0.5976, 0]]}}, "notes_on_the_results": {"notes": ["The formation energy is relative to bcc Cs, bcc K, grey Sn and rhombohedral Sb.", "No lower state came from starting with parallel or opposed spins."], "on_the_method": {"known_error": "On compounds with a large volume per atom in our tests, it missed measured formation enthalpies by 0.06 eV per atom and volumes by 1.7% on average. Its competing phases and elements may have used any of our builds. Put on one zero, their energies agreed within 0.13 meV per atom in nine of ten, but about one magnetic run in fifty ended in another state."}}, "run_times": {"relaxation_and_ground_state": ["The learned potential PET-MAD, first guess at the structure, which DFT may not use (12 atoms): 18 s on 4 vCPUs (AMD EPYC).", "r²SCAN+rVV10 single point, 2 runs (12 atoms): 7 s (64 k-points, light settings) and 10 s (16 k-points, spin-polarised) on 4 vCPUs (AMD EPYC).", "r²SCAN+rVV10 single point, 7 runs (spin-polarised, light settings): from 11 s (12 atoms, 64 k-points) to 26 s (24 atoms, 32 k-points) on 16 vCPUs (Intel Xeon), summing to 2.0 min.", "r²SCAN+rVV10 relaxation, 2 runs (12 atoms): 11 s (75 k-points, 7 steps) and 25 s (200 k-points, 3 steps) on 16 vCPUs (Intel Xeon).", "r²SCAN+rVV10 single point with band energies (12 atoms, 96 k-points, bands at 95 k-points): 10 s on 16 vCPUs (AMD EPYC).", "r²SCAN+rVV10 single point with density of states (12 atoms, 48 k-points, 384-point k-mesh for the density of states): 7 s on 16 vCPUs (AMD EPYC).", "r²SCAN+rVV10+SOC single point with density of states (12 atoms, 48 k-points, 384-point k-mesh for the density of states): 24 s on 16 vCPUs (AMD EPYC).", "Together these used 55 vCPU-minutes."]}}